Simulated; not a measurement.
{"formula": "Al2Si2O5(OH)4", "space_group": "Cc", "property": "effective masses", "method": {"name": "r²SCAN+rVV10 without spin–orbit coupling or phonons, as the bare bands' conductivity masses, averaged over each edge's carriers at 300 K", "program": "The DFT code and BoltzTraP2 26.3.1", "known_error": "We have no test on bands as narrow as its holes', whose masses depend strongly on the functional, and whose real carriers often hop as small polarons, while in our tests the electrons' masses of 12 semiconductors were 8% off HSE06's."}, "notes": ["The layers lie in the ab plane.", "A carrier's mass is the harmonic mean over directions.", "The distance to the next band is the least at one k-point, among the states within 0.1 eV of the edge.", "Values are capped at 50 mₑ. A heavier mass is only rough, and the interpolation's noise can make it far too light.", "Coordinates of k are in the reciprocal axes of the conventional cell.", "The remaining notes are on the crystal's structure and ground state.", "The gap in r²SCAN+rVV10 is typically 20 to 30% too narrow, by our tests."], "structure": {"cell": {"a": 5.115, "b": 8.864, "c": 14.312, "beta": 94.86}, "sites": [["Al", "4a", 0, 0.089, 0], ["Al", "4a", 0.0064, 0.2464, 0.4992], ["H", "4a", 0.1407, 0.2398, 0.8669], ["H", "4a", 0.1181, 0.078, 0.3676], ["H", "4a", 0.0774, 0.4849, 0.4144], ["H", "4a", 0.4278, 0.1729, 0.5793], ["Si", "4a", 0.39, 0.1038, 0.1908], ["Si", "4a", 0.4023, 0.4322, 0.1914], ["O", "4a", 0.1141, 0.0783, 0.435], ["O", "4a", 0.1243, 0.4891, 0.2231], ["O", "4a", 0.1314, 0.0425, 0.238], ["O", "4a", 0.1722, 0.3942, 0.4323], ["O", "4a", 0.1749, 0.2342, 0.9341], ["O", "4a", 0.3326, 0.2668, 0.5742], ["O", "4a", 0.333, 0.1153, 0.0787], ["O", "4a", 0.4067, 0.4236, 0.0792], ["O", "4a", 0.4595, 0.2668, 0.238]], "relaxed_in": "r²SCAN+rVV10", "starting_structure": "a measured one from the Crystallography Open Database"}, "values": {"electron_mass_mₑ": 0.49, "electron_masses_by_direction_mₑ": {"at 30° from [10−1]": 0.5, "across that direction": 0.48}, "electron_mass_within_layers_mₑ": 0.49, "electron_density_of_states_mass_mₑ": 0.48, "effective_density_of_conduction_states_at_300_K_per_cm3": 8.4e+18, "conduction_bottom_at": "Γ", "distance_to_the_next_conduction_band_eV": 0.63, "hole_mass_mₑ": 17, "hole_masses_by_direction_mₑ": {"at 2° from a": 9.0, "along b": 21, "at 2° from the normal to the ab plane": "over 50"}, "hole_mass_within_layers_mₑ": 13, "hole_density_of_states_mass_mₑ": 17, "effective_density_of_valence_states_at_300_K_per_cm3": 1.8e+21, "valence_top_at": "zone-boundary point k = (0, 1, 0)", "distance_to_the_next_valence_band_eV": 0.0}, "ground_state": {"method": "r²SCAN+rVV10", "program": "dft", "energy_above_hull_meV_per_atom": 9, "magnetic_order": "none"}, "notes_on_the_results": {"notes": ["Holes, whose edge lies at the zone-boundary point k = (0, 1, 0): 9.04 mₑ at 2° from a, 20.9 along b and 75 at 2° from the normal to the ab plane, with a harmonic mean of 17.5. Within the layers the mass runs from 9.05 mₑ along a to 20.9 along b, with a harmonic mean of 12.6. Their density-of-states mass, with all bands and valleys, is 17.1 mₑ. At the edge's own wavevector, the next band lies 0.05 eV lower. Among the states within 0.1 eV of the edge, that vertical distance falls to zero."]}, "run_times": {"this_property": ["r²SCAN+rVV10 single point with band energies, 5 runs (34 atoms, 30 k-points): from 15 s (bands at 57 k-points) to 70 s (bands at 320 k-points) on 16 vCPUs (AMD EPYC), summing to 3.6 min.", "BoltzTraP2, band interpolation and Boltzmann transport (34 atoms, 8 bands, 495 irreducible k-points): 7 s on 4 vCPUs (AMD EPYC).", "Together these used 59 vCPU-minutes."]}}